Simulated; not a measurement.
{"what": "Modifying a surface, as before an etch: added F, on TiN(111), with a full layer of O in the places of the next N", "coverage": "12 F atoms in the cell, which is 12.9 per nm², or 1 for each (1×1) cell of the unreconstructed face", "series": "The coverage changes, through 3, 6, 9, 12 and 18 in the cell.", "method": "Plane-wave PAW DFT in our DFT code, with a smooth cutoff centred on 570 eV, a shifted 3×3 mesh, a dipole correction, and Gaussian smearing of 0.2 eV, extrapolated to zero. Slabs and gases were relaxed in r²SCAN+rVV10. RPBE and rev-vdW-DF2 are single points on the r²SCAN+rVV10 structures and lattice, and of those only rev-vdW-DF2 has dispersion. The cell keeps the untreated lattice, so a modified layer can be strained. Energies have no zero-point, thermal or spin–orbit terms, and none is a barrier. Each slab's energy had a search for lower electronic states, spin-polarised ones included. Each gas is the lowest of a few shapes, in each functional's own lowest spin, which needn't be the measured ground state.", "starting_surface": "Ti₄₈N₃₆O₂₄, over 92.7 Å². The slab was cut from the bulk crystal, with 7 atomic layers, of which 4 are Ti. The lowest 3 are held at the bulk's places. A held layer of O covers its back. The full, ordered layer is an idealised ending.", "search": "Basin hopping with short anneals, on the learned potentials PET-MAD-XS and PET-MAD-S (1.6), which have no spin, tried 24,167 structures, with the added atoms on the surface, in its bonds and beneath it. From the lowest, 200 more were tried on another learned potential. The lowest structures at a lower coverage (repeated at other sites) and with other added elements were also tried here, first on a learned potential. The surface's own atoms could move, but none was added or lost. A structure didn't count if a molecule had come off, if two like added atoms had bonded, if one lay among the held atoms, or if it stood over 6 Å above the starting top. DFT calculated 19 of them and relaxed 7, with PET-MAD-S choosing the optimiser's steps. DFT ranked them without spin, apart from the few that had a search for lower states, and then tried 17 of the others again with spin. The lowest in this cell needn't be the real surface's form, nor one that it can reach.", "known_errors": "This surface's values haven't been checked against measurements. On elemental metals, r²SCAN+rVV10 overbound 14 measured adatoms by a mean 12% of their bonds (0.41 eV), and RPBE erred by 5%. Against nine measured enthalpies of reactions among main-group gases, the bare electronic energies were off by a mean 2% (0.16 eV) in r²SCAN+rVV10, 8% in RPBE, 5% in rev-vdW-DF2 and 2% in HSE06. Against four of tungsten's fluorides, which also lack spin–orbit coupling, r²SCAN+rVV10 overbound by a mean 7% (0.9 eV). Removal energies haven't been checked against measurements, and aren't etch rates. They can jump by several eV between coverages, with how well the hole heals. Of about 1,600 whose remaining atoms another calculation also reached, a fifth were over 10% lower with the rest in its lowest known form. RPBE's removal energies can be far below the others'. In one test each on Si, TiN and HfO₂, relaxing the slabs in RPBE at its own volume raised them by 1, 5 and 19% (up to 0.65 eV), which closed under a fifth of that difference. A second search, twice as hard and from another seed, ended over 0.05 eV a cell above or below the first in 3 of 78 plain overlayers, and in 33 of 76 rebuilt layers. Those 33 differed by a median 3% of the mean reaction energy (0.04 eV), and four by over 10%. On the same structures and one k-point, VASP differed from our DFT code by a mean 0.7% in both 173 reaction energies (0.01 eV) and 100 removal energies (0.03 eV). Lower structures can still have been missed. A rebuilt layer's shift of levels depends on the structure that its search ended in, which all the methods share. In 76 such layers a second search moved it by a mean 22% (0.24 eV) in r²SCAN+rVV10, and by up to 2 eV, with a change of sign. It moved 78 plain overlayers' shifts by a mean 4%, and seven of those by 0.05 to 0.5 eV.", "lowest_structure_in_r²SCAN+rVV10": "Back bonds broken in the cell: 18. Added atoms that lie beneath a neighbour: 0. Atoms other than H, N, O, S and halogens that lie over 1.2 Å from the starting places that they best match: 6 Ti (up to 2.1 Å; 6 lifted by over 1.5 Å, and at most 2.1).", "reaction_energies_eV (negative is downhill)": [{"reaction": "1/2 F₂(g) → F(surface)", "mean_from_the_starting_surface": {"r²SCAN+rVV10": -3.69, "RPBE": -3.26, "rev-vdW-DF2": -3.39}, "methods_on_its_sign": "they agree", "mean_from_9_to_12_in_the_cell": {"r²SCAN+rVV10": -3.44, "RPBE": -2.91, "rev-vdW-DF2": -3.15}}, {"reaction": "F(g) → F(surface)", "mean_from_the_starting_surface": {"r²SCAN+rVV10": -4.55, "RPBE": -4.23, "rev-vdW-DF2": -4.57}, "methods_on_its_sign": "they agree"}, {"reaction": "HF(g) → F(surface) + 1/2 H₂(g)", "mean_from_the_starting_surface": {"r²SCAN+rVV10": -0.88, "RPBE": -0.56, "rev-vdW-DF2": -0.68}, "methods_on_its_sign": "they agree"}], "taking_off_an_atom": {"about": "The energy to take one atom of the surface into the gas, alone or with ligands from within 5 Å. PET-MAD-S ranked up to 12 unlike atoms that have enough within that reach, mostly with only their own and the nearest others, and DFT relaxed what the easiest of those left behind. That had no further search, so each value is an upper bound on its reaction's energy in this cell. A lone atom was taken from a modified site. Bonds and moves are net changes, since a like atom can drop into the hole. Only these products were tried.", "from_this_surface": [{"leaves_as": "TiF₂(g)", "its_unpaired_electrons_in_r²SCAN+rVV10": 2, "energy_eV": {"r²SCAN+rVV10": 5.91, "RPBE": 4.34, "rev-vdW-DF2": 5.84}, "methods_on_the_sign": "they agree", "bonds_cut": {"Ti–O": 3, "Ti–F": 1}, "its_ligands": "It had 2 of its 2 ligands already.", "atoms_tried": 6, "largest_move_of_the_rest_Å": 0.37}, {"leaves_as": "TiF₄(g)", "its_unpaired_electrons_in_r²SCAN+rVV10": 0, "energy_eV": {"r²SCAN+rVV10": 2.34, "RPBE": -0.25, "rev-vdW-DF2": 1.61}, "methods_on_the_sign": "they disagree, though the two with dispersion agree", "bonds_cut": {"Ti–F": 5, "Ti–O": 3}, "its_ligands": "It had 3 of its 4 ligands, but by the net change it left 1 of those behind, and took 2 from other atoms.", "atoms_tried": 6, "largest_move_of_the_rest_Å": 1.42, "with_the_rest_in_its_lowest_known_form": {"about": "Another calculation reached a lower structure of the remaining atoms, by taking TiF off the surface with added F (9 in the cell). Getting there from this one may take several hops, which weren't calculated.", "energy_eV": {"r²SCAN+rVV10": 1.6, "RPBE": -0.43, "rev-vdW-DF2": 1.05}}}], "from_the_starting_surface": [{"leaves_as": "Ti(g)", "its_unpaired_electrons_in_r²SCAN+rVV10": 4, "energy_eV": {"r²SCAN+rVV10": 8.48, "RPBE": 7.78, "rev-vdW-DF2": 9.11}, "methods_on_the_sign": "they agree", "bonds_cut": {"Ti–N": 3, "Ti–O": 3}, "atoms_tried": 1, "largest_move_of_the_rest_Å": 0.24}]}, "the_modified_layer": {"about": "All in r²SCAN+rVV10, as means over each group. For the surface's own atoms, two numbers are the values before and after the modification. Bonds are judged by distance. A back bond joins two of the starting surface's atoms, other than H and terminal groups, and counts as broken once it's 25% longer or another atom has gone into it. ICOHP (more negative for a stronger covalent bond, and not a bond energy) and the bond order ICOBI come from our DFT code's own, still provisional projection, and compare only between bonds of the same elements. Bader's charges are left out where their basins are in doubt. Löwdin's depend on the projection, and show only trends.", "added_atoms": [{"atoms": "6 F, bonded to 1 Ti", "height_over_those_Å": 1.05, "Bader_charge_e": -0.57, "Löwdin_charge_e": -0.34, "F–Ti": {"length_Å": 1.742, "ICOHP_eV": -6.55, "ICOBI": 1.0}}, {"atoms": "6 F, bonded to 2 Ti", "height_over_those_Å": 1.05, "Bader_charge_e": -0.69, "Löwdin_charge_e": -0.45, "F–Ti": {"length_Å": 1.988, "range_Å": [1.91, 2.08], "ICOHP_eV": -3.23, "ICOBI": 0.4}}], "lowest_and_highest_added_atom_over_the_starting_top_Å": [2.03, 2.3], "mean_distance_to_the_nearest_like_added_atom_Å": {"F": 2.67}, "the_surface's_atoms": [{"atoms": "6 lifted Ti, bonded to 3 F of the added atoms", "rise_Å": 1.99, "Bader_charge_e": [2.09, 2.42], "change_of_Löwdin_charge_e": 0.38, "back_bonds_an_atom": {"before": 6.0, "kept": 3.0, "broken": 3.0}, "kept_back_bonds": {"to": "O", "length_Å": [1.957, 2.017], "ICOHP_eV": [-4.21, -3.92], "ICOBI": [0.599, 0.609]}}], "broken_back_bonds_in_the_cell": 18}, "levels_eV": {"work_function_before_and_after": {"r²SCAN+rVV10": [5.63, 6.75], "RPBE": [5.37, 6.48], "rev-vdW-DF2": [5.81, 6.87]}, "its_change": {"r²SCAN+rVV10": 1.12, "RPBE": 1.12, "rev-vdW-DF2": 1.06}}, "other_structures": {"others_that_r²SCAN+rVV10_relaxed_to_within_0.01_to_0.2_eV_a_cell": 0, "some_with_other_sites_or_bonds (which needn't be the next lowest)": [{"r²SCAN+rVV10_energy_above_this_one_eV_a_cell": 0.26, "added_atoms": "11 F bonded to 2 Ti; 1 F bonded to 3 Ti, with at least one of those over 0.6 Å above it. Broken bonds of the surface's own: 25."}]}, "structure": {"about": "Relaxed in r²SCAN+rVV10, in Cartesian Å, and without its 60 deepest atoms.", "cell": [[10.347, 0.0, 0.0], [-5.174, 8.961, 0.0], [0.0, 0.0, 29.0]], "added": ["F 7.08 3.15 13.52", "F -0.68 7.63 13.52", "F 4.13 1.64 13.39", "F 6.71 6.12 13.39", "F -3.51 8.79 13.38", "F 4.25 4.31 13.38", "F -0.75 4.20 13.31", "F 1.84 8.68 13.31", "F 1.40 5.97 13.31", "F 9.16 1.49 13.31", "F 4.45 7.71 13.25", "F 1.86 3.23 13.25"], "others": ["Ti 3.66 2.99 12.40", "Ti -4.10 7.47 12.40", "Ti 0.61 7.57 12.36", "Ti 8.37 3.09 12.36", "Ti 0.93 4.50 12.11", "Ti 8.69 0.01 12.11", "O 7.72 1.52 11.34", "O -0.04 6.00 11.34", "O 0.01 3.03 11.29", "O 2.60 7.51 11.29", "O 2.54 4.57 11.27", "O -0.05 0.09 11.27", "O -0.02 8.92 11.22", "O 7.74 4.44 11.22", "O -2.61 7.47 11.21", "O 5.16 2.99 11.21", "O 2.56 1.52 11.18", "O 5.15 6.00 11.18", "Ti 3.34 0.08 10.32", "Ti 5.92 4.56 10.32", "Ti 3.37 6.13 10.28", "Ti 0.78 1.65 10.28", "Ti 6.08 1.44 10.17", "Ti -1.68 5.92 10.17", "N 1.76 0.07 8.99", "N 4.35 4.55 8.99", "N 4.35 1.40 8.98", "N 6.94 5.88 8.98", "N -0.96 7.43 8.98", "N 6.81 2.95 8.98", "N 1.85 6.00 8.90", "N -0.73 1.52 8.90", "N -0.92 4.60 8.89", "N 6.84 0.12 8.89", "N 1.67 2.91 8.89", "N 4.26 7.39 8.89", "Ti 5.17 8.91 7.95", "Ti 2.58 4.43 7.95", "Ti 7.87 1.52 7.91", "Ti 0.11 6.00 7.91", "Ti 2.56 7.57 7.89", "Ti -0.02 3.09 7.89", "Ti 7.73 4.40 7.83", "Ti -0.03 8.89 7.83", "Ti 5.20 6.00 7.82", "Ti 2.61 1.52 7.82", "Ti -2.64 7.44 7.82", "Ti 5.12 2.96 7.82"]}, "run_times": ["r²SCAN+rVV10 relaxation of the starting surface in our DFT code, with other functionals' single points (108 atoms): 2,402 s on 16 vCPUs (AMD EPYC).", "r²SCAN+rVV10 relaxations of a gas in our DFT code, with other functionals' single points, 7 runs (1 to 5 atoms): 29 to 1,851 s each on 8 vCPUs (AMD EPYC).", "relaxations with the treatment undone, on the learned potential PET-MAD-S (1.6): 28 s on 32 vCPUs (Intel Xeon).", "r²SCAN+rVV10 relaxations of the surfaces that products leave behind, in our DFT code, with other functionals' single points, 2 runs (107 to 117 atoms): 1,556 to 4,731 s each on 32 vCPUs (Intel Xeon).", "basin hopping on the learned potentials PET-MAD-XS and PET-MAD-S (1.6), 2 runs (120 atoms): 2,366 to 2,655 s each on 16 vCPUs (AMD EPYC).", "random changes to structures, with no calculation: 10 s on 4 vCPUs (AMD EPYC).", "relaxations with a learned potential, and not DFT, 4 runs (120 atoms): 3 to 28 s each on one shared H100.", "r²SCAN+rVV10 relaxations of a coverage's candidates in our DFT code, with other functionals' single points, 2 runs (120 atoms): 4,228 to 11,499 s each on 32 vCPUs (Intel Xeon).", "a look for atoms to remove, on the learned potential PET-MAD-S (1.6): 47 s on 32 vCPUs (AMD EPYC 9755)."]}